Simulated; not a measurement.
{"formula": "Sr2Eu2P2O", "space_group": "I4/mmm", "property": "optical response and colour of a metal", "method": {"name": "r²SCAN+rVV10", "program": "dft", "known_error": "In our tests on 21 metals, its reflectance near 633 nm missed the measured one by 4 percentage points in the median, but by 19 to 28 in copper, TiN and AuAl₂, and in an earlier test by 38 in VN."}, "notes": ["The spectrum is that of independent particles, without local fields or spin–orbit coupling. The free electrons' damping isn't calculated, but taken as 0.1 eV. The transitions between bands are smeared by 0.1 eV, and their lifetimes, which would smooth peaks and dips, are left out.", "A reflectance is a flat surface's at normal incidence, and the colour is that of its mirror reflection in daylight. They and ε are means over polarisations. The film is free-standing and has that mean ε, and the sunlight is AM1.5G. The sphere is far smaller than the wavelength, and a value for a range is a mean over photon energy. The dip is the lowest clear local minimum from 390 to 750 nm, and its place is only rough.", "These are the figures of the magnetic order that is given, and can change much with that order. The plasma energy and colour can be far off if the moments are false. r²SCAN+rVV10 misplaces the f levels of Eu, so the transitions from or to them are unreliable.", "The remaining notes are on the crystal's structure and ground state.", "r²SCAN can make the volume of a compound of divalent Eu 5% too small."], "caution": "Some of these results are doubtful; see the notes after them.", "structure": {"cell": {"a": 4.711, "c": 15.777}, "sites": [["Sr", "4e", 0, 0, 0.1745], ["Eu", "4c", 0, 0.5, 0], ["P", "4e", 0, 0, 0.3682], ["O", "2a", 0, 0, 0]], "relaxed_in": "r²SCAN+rVV10", "starting_structure": "a guess, made by putting other elements into another crystal's structure, and relaxing or resizing it with learned potentials"}, "values": {"unscreened_plasma_energy_of_free_electrons_eV": null, "polarisation_of_plasmon_and_onset": "none, as they are those of the mean ε", "lowest_plasmon_eV": null, "interband_onset_eV": null, "reflectance_percent": {"450 nm": 29, "550 nm": 25, "633 nm": 22, "650 nm": 22}, "permittivity_at_633_nm": {"ε1": 7.0, "ε2": 2.7}, "dip_in_reflectance": {"wavelength_nm": 700, "reflectance_percent": 21}, "interband_ε2": {"0.5 eV": 12, "0.75 eV": 6.8, "1 eV": 5.9, "1.25 eV": 6.3, "1.5 eV": 4.2, "2 eV": 2.7, "3 eV": 7.3, "5 eV": 6.1}, "colour_CIELAB": {"L*": 57, "a*": 1, "b*": -7, "C*": 7}, "sunlight_absorbed_by_an_opaque_piece_percent": 73, "daylight_through_a_10_nm_film_percent": 66, "width_of_hyperbolic_range_eV": 0.0, "absorption_of_a_small_sphere_in_water_um2_per_um3": {"400 to 700 nm": 6.6, "700 to 1350 nm": 6.0}, "mean_interband_ε2_from_800_to_2500_nm": 6.6}, "ground_state": {"method": "r²SCAN+rVV10", "program": "dft", "energy_above_hull_meV_per_atom": 0, "magnetic_order": "ferromagnetic", "kind_of_order_is_decided_in_this_method": false}, "notes_on_the_results": {"notes": ["In this method it is a semimetal, whose few free carriers depend on how the Fermi level is smeared. Their plasma energy comes out about 0.6 eV (0.6 across c and 0.5 along c), which is too rough to count as a value, and the plasmon gets none either.", "Up to 8 eV, the mean ε₂ of the transitions between bands has a local peak of 9.6 at 3.4 eV. It is already over 1 at 0.3 eV, the lowest energy that is looked at, so no onset is given.", "At 633 nm, depending on the polarisation, it reflects 24% across c and 20% along c, a contrast of 4 points.", "Between 0.5 and 5 eV, a small sphere of it in water absorbs with its most prominent peak at 1.36 eV, where its cross-section for each volume is 7.3 μm² per μm³ and ε is 4.9 + 5.3i for the polarisation that absorbs most. By 5 eV that cross-section has risen further, to 51. The sphere's plasmon needs ε₁ near −3.5 and a small ε₂.", "From 6.06 eV to 6.54 eV, ε₁ is negative for one polarisation and positive for another, and that is the widest of several such stretches. But to count as hyperbolic it has to be larger in size than ε₂ in both, and no such range is 0.05 eV wide. Within that stretch it comes nearest at 6.32 eV, where ε is −1.1 + 5.2i across c and 1.6 + 5.1i along c.", "The remaining notes are on the crystal's structure and ground state.", "The magnetic order is undecided, since the lowest states are too close to rank with confidence.", "r²SCAN puts europium's filled 4f states too high, which often closes a gap, and then makes its magnetic order unreliable. In that functional the crystal's electrons nearly fill whole bands, so the real one may well be a semiconductor.", "r²SCAN+rVV10 can choose the wrong magnetic order in a metal."]}, "run_times": {"this_property": ["r²SCAN+rVV10 single point with independent-particle optics (7 atoms, 512 k-points, 126 bands, k·p interpolation between the k-points, spin-polarised): 72 s on 16 vCPUs (Intel Xeon)."]}}